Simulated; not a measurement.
{"formula": "Au2Sn", "space_group": "Pnma", "property": "Mössbauer parameters", "of": {"nucleus": "197Au"}, "method": {"name": "r²SCAN", "program": "dft", "known_error": "Those of linear gold(I) were 11 to 38% too small, and those of square-planar gold(III) up to 1.9 mm/s off, most of all where the measured one is near zero."}, "notes": ["Spin–orbit coupling is left out, which can move the gradients at and beside Au and Sn. In our tests it moved some heavy elements' by next to nothing, and Bi's in Bi₂Se₃ by over half.", "The line was fitted to shifts from −1.47 to +2.45 mm/s, so one outside that range may be further off."], "caution": "Some of these results are doubtful; see the notes after them.", "values": {"sites": {"Au1": {"isomer_shift_mm_per_s": null, "quadrupole_splitting_mm_per_s": -1.82, "Vzz_1e21_V_per_m2": -17.1, "asymmetry": 0.12, "Vzz_axis": "towards a neighbouring Au"}, "Au2": {"isomer_shift_mm_per_s": null, "quadrupole_splitting_mm_per_s": -0.35, "Vzz_1e21_V_per_m2": -3.18, "asymmetry": 0.53, "Vzz_axis": "at 17° to its shortest bond (to Sn)"}}}, "structure": {"cell": {"a": 5.593, "b": 3.806, "c": 11.725}, "sites": [["Au", "4c", 0.0583, 0.25, 0.23], ["Au", "4c", 0.2503, 0.25, 0.8898], ["Sn", "4c", 0.2407, 0.25, 0.5684]], "relaxed_in": "r²SCAN", "starting_structure": "a calculated one from the Alexandria database"}, "ground_state": {"method": "r²SCAN", "program": "dft", "energy_above_hull_meV_per_atom": 19, "magnetic_order": "none"}, "notes_on_the_results": {"notes": ["The parameters are for atoms at rest. Velocities are for the γ ray of 77.3 keV. The splitting has the sign of eQVzz, for the ground level's tabulated quadrupole moment Q of +547 mb (Stone, IAEA, INDC(NDS)-0833, 2021). A site's number counts its element's sites in the structure's order.", "At Au1 the isomer shift comes out as +1.83 mm/s.", "At Au2 the isomer shift comes out as +3.06 mm/s.", "At Au2, a coarser mesh of k-points changes the quadrupole splitting by 0.04 mm/s.", "By Löwdin's projections in the DFT code, Au1's d orbitals hold 9.72 electrons, and dxy + dx²−y² − (dxz + dyz)/2 − dz² is 0.00, with z along the axis of Vzz; Au2's d orbitals hold 9.65 electrons, and dxy + dx²−y² − (dxz + dyz)/2 − dz² is +0.02, with z along the axis of Vzz. These counts move charge from anions to cations, so they compare only between sites with like neighbours, and to about 0.03 electron. A positive imbalance makes Vzz more positive, but uneven p orbitals, which aren't counted, often outweigh it.", "The isomer shift is against a source in Pt, from the density at the nucleus by a straight line that is fitted to the measured shifts of 12 sites. It misses those by nearly a fifth of their range, so the shift isn't given as a value."]}, "run_times": {"this_property": ["r²SCAN single point with electric field gradients (12 atoms, 792 k-points): 3.2 min on 4 vCPUs (Intel Xeon).", "r²SCAN single point with electric field gradients on a coarser k-mesh as a check (12 atoms, 360 k-points): 47 s on 4 vCPUs (Intel Xeon).", "r²SCAN single point (12 atoms, 324 k-points): 3.0 min on 4 vCPUs (Intel Xeon).", "Together these used 28 vCPU-minutes."]}}